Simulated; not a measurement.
{"subject": "Diffusion of one W adatom on Cu(111) with a quarter monolayer of O", "series": ["Adatoms on Cu(111) with a quarter monolayer of O, in which the adatom changes", "W adatoms on Cu(111), with a quarter monolayer of an adsorbate, in which the adsorbate changes"], "substrate": "The cell has Cu₆₄O₄ and one adatom, in 10.07 × 10.07 Å at 60°, and is 22.9 Å high. It was cut from the fcc crystal (a = 3.561 Å in r²SCAN+rVV10), with close-packed rows along x, and its lowest 32 atoms are held. The added element's arrangement is a chosen model, p(2×2) and begun in the fcc hollows, and wasn't compared with others, such as mixed, clustered or misfitted ones. The clean slab was relaxed in each semilocal method, also from one random shake, which found nothing lower by over 0.02 eV. No other reconstruction was tried, whatever the real face does.", "method": {"r²SCAN+rVV10": "Plane-wave PAW in the DFT code, with a cutoff of 570 eV (the middle of a smooth one), 3 × 3 k-points centred on Γ, Gaussian smearing of 0.15 eV extrapolated to zero, and a dipole correction. Sites and saddles were run without spin, unless a test of each found a lower magnetic state. Each site and saddle is converged to 0.03 eV/Å on DFT's own forces, and each saddle's DFT curvature along its path is negative or nearly zero, unless a doubt says otherwise. Forces had an SCF tolerance of 1e-6 eV an atom, which is looser than the default. Each energy had the default, and the program's search for lower electronic states.", "PBEsol": "Converged in the same way at its own lattice constant (+0.1%), with a cutoff of 510 eV. Its points began at r²SCAN+rVV10's, and it had no search of its own for other sites or paths.", "RPBE": "Converged in the same way at its own lattice constant (+3.2%), with a cutoff of 510 eV. r²SCAN+rVV10's points didn't give its barriers, so it had a search of its own, from those paths.", "search": "The learned potential PET-MAD-S v1.6.0, corrected to this case's 18 r²SCAN+rVV10 points, proposed the structures. From 9 unlike places it found 2 sites and traced 1 path between sites. Exchange with the surface's atoms isn't covered. Every energy here is DFT's, but which sites a saddle joins, and the stability of each point in other directions, rest on that corrected potential.", "left_out": "The energies have no zero-point or thermal part, and no spin–orbit coupling. The cell is neutral, and the surface has no defects but those named."}, "known_errors": ["No measurement on a strained, capped, alloyed or partly covered metal was compared. Against 87 measured barriers on flat faces, mostly of metals, r²SCAN+rVV10's median error is 26% (0.08 eV), more often too high than too low, which misses our mark of 20%. Between cases that share an adatom or a substrate and differ by over 0.1 eV, it has the right order in 169 of 186 pairs, with a mean error of 47% of the mean difference. The measurements have errors too, and those of different laboratories sometimes differ severalfold. On the 67 that all three have, the median errors are 25% in r²SCAN+rVV10, 26% in PBEsol and 19% in RPBE.", "Against 26 measured adsorption energies of metal atoms, nearly all on metals, r²SCAN+rVV10's median error is 26% (0.53 eV; always guessing the measured median gives 15%), and it binds too strongly in 21. That misses our mark of 10%.", "A harder search from other starts, begun on another potential, was made for 24 random cases of this sort. It changed none of 31 barriers by over 0.03 eV, and 2 more had a value in only one of the searches. Rearranged structures are only met by chance, and it met one over 0.1 eV below the usual search's lowest in 1 of those cases. In one its lowest site was 1.6 eV (20%) higher.", "In 15 random cases on flat metals, two more layers with a finer k-mesh and more vacuum changed barriers by a mean of 0.01 eV (2% of their mean size) and at most 0.03 eV, and adsorption energies by a mean of 0.04 eV (1% or less of their mean size) and at most 0.14 eV. In 1 case the larger cell gave no barrier. In one more the two cells' lowest sites were unlike structures, 2.8 eV apart.", "In 11 random cases on flat metals, a wider cell changed barriers by a mean of 0.01 eV (3% of their mean size) and at most 0.07 eV, and adsorption energies by a mean of 0.04 eV (1% of their mean size) and at most 0.11 eV. In one more the two cells' lowest sites were unlike structures, 1.1 eV apart."], "meanings": "An adsorption energy is from the clean slab and the free atom, and is negative where the atom binds. A barrier for hopping is the highest saddle on the lowest route that was found from the adatom's lowest site to a copy of it, less that site's energy. A structure counts as rearranged, and not as a site, if an atom of the slab has left its place, or if the adatom lies over 2 Å below where it would touch the slab from above (by covalent radii). The capping O isn't counted in that height, so a site may lie between the caps or under them. At a site the O may have moved to the next hollow, but not off the slab.", "doubts": ["Some of these results are doubtful; see the notes after them."], "energies_eV": {"adsorption energy": {"r²SCAN+rVV10": -10.238, "PBEsol": -10.968}, "adsorption energy in the rearranged structure": {"r²SCAN+rVV10": -10.491}}, "not_found": ["r²SCAN+rVV10 has no barrier for hopping in the easiest direction, as the paths that were tried lead down into a rearranged structure.", "RPBE has no barrier for hopping in the easiest direction, as the starts that were followed sank or reacted on the learned potential. That is no proof that DFT has no site on the surface."], "agreement_between_methods": ["The adsorption energy spans 0.730 eV among these 2 methods, or 7% of their mean size.", "They agree on the sign of each energy that more than one of them gives."], "sites_and_saddles_in_r²SCAN+rVV10": {"lowest site": {"nearest_neighbours_A": "3 O at 1.78, 1 Cu at 2.35", "height_over_the_clean_slab's_outermost_atom_A": 0.8, "most_displaced_atom_of_the_slab": "O, by 1.96 Å, with its neighbours 1 W at 1.78 Å", "adatom's_Bader_charge_e": 2.35, "adatom's_Hirshfeld_moment_muB": 0.0, "change_in_the_work_function_eV": -0.01, "atoms_around_the_adatom_A": "W 0.00 0.00 0.00; O 0.85 1.53 0.31; O 0.90 -1.50 0.31; O -1.75 -0.03 0.31; Cu 0.00 0.00 -2.35; Cu 1.22 2.13 -1.68; Cu -2.45 -0.01 -1.68; Cu 1.24 -2.12 -1.68; Cu -1.24 2.21 -2.00; Cu 2.54 -0.03 -2.00; Cu -1.29 -2.18 -2.01"}, "other site 1": {"energy_over_the_lowest_site_eV": 0.207, "nearest_neighbours_A": "3 O at 1.78, 3 Cu at 2.58", "height_over_the_clean_slab's_outermost_atom_A": 0.98, "most_displaced_atom_of_the_slab": "O, by 1.56 Å, with its neighbours 1 W at 1.78 Å", "adatom's_Bader_charge_e": 2.22, "adatom's_Hirshfeld_moment_muB": 0.0, "change_in_the_work_function_eV": -0.19, "atoms_around_the_adatom_A": "W 0.00 0.00 0.00; O 0.00 -1.77 0.09; O 1.53 0.89 0.09; O -1.54 0.89 0.08; Cu 1.31 0.76 -2.09; Cu 0.00 -1.52 -2.09; Cu -1.32 0.76 -2.09; Cu 2.51 -1.45 -2.18; Cu 0.00 2.90 -2.18; Cu -2.52 -1.45 -2.18; Cu -0.01 0.00 -4.13"}, "rearranged structure": {"energy_over_the_lowest_site_eV": -0.253, "nearest_neighbours_A": "1 O at 1.71, 1 O at 1.78, 1 O at 1.82, 1 Cu at 2.44", "height_over_the_clean_slab's_outermost_atom_A": 0.95, "most_displaced_atom_of_the_slab": "O, by 2.46 Å, with its neighbours 1 W at 1.71 Å", "adatom's_Bader_charge_e": 2.35, "adatom's_Hirshfeld_moment_muB": 0.0, "change_in_the_work_function_eV": 0.23, "atoms_around_the_adatom_A": "W 0.00 0.00 0.00; O 1.06 0.44 1.27; O -0.57 -1.68 0.07; O -1.35 1.18 -0.35; Cu 0.91 0.13 -2.26; Cu -1.85 0.14 -2.13; Cu -0.50 -2.05 -1.93; Cu -0.49 2.24 -2.02; Cu 2.02 -2.04 -2.14; Cu 2.05 2.29 -2.11; Cu 3.32 0.14 -2.12; Cu -0.50 -0.61 -4.12"}}, "clean_surface": {"work_function_eV": {"r²SCAN+rVV10": 5.8, "PBEsol": 5.77, "RPBE": 5.54}, "top_layer's_d_band_centre_from_the_Fermi_level_eV": {"r²SCAN+rVV10": {"Cu": -2.84}}}, "free_atom": {"moment_muB": {"r²SCAN+rVV10": 6.0, "PBEsol": 6.0, "RPBE": 6.0}, "note": "Each is that method's lowest state, while the real atom has 4 unpaired electrons (by ASE's table)."}, "notes_on_the_results": {"doubts": ["The search met a structure in which the atom has gone beneath the surface, or displaced or reacted with its atoms, and which is 0.25 eV lower in r²SCAN+rVV10. So any barriers are those of a metastable adatom, and the barrier to that structure, which wasn't calculated, may be lower."]}, "run_times": ["r²SCAN+rVV10 relaxation of a bulk metal in the DFT code (1 atoms): 8 s on 8 vCPUs (AMD EPYC).", "r²SCAN+rVV10 relaxation of a clean slab (68 atoms): 460 s on 16 vCPUs (AMD EPYC).", "search for sites and paths on the learned potential PET-MAD-S v1.6.0 (69 atoms): 209 s on 8 vCPUs (Intel Xeon).", "r²SCAN+rVV10 single points that steer the search in the DFT code, 3 runs (69 atoms): 222 to 319 s each on 16 vCPUs (AMD EPYC, Intel Xeon).", "search for sites and paths on the learned potential PET-MAD-S v1.6.0, corrected to the DFT points so far, 6 runs (69 atoms): 48 to 467 s each on 8 vCPUs (AMD EPYC, Intel Xeon).", "r²SCAN+rVV10 points that settle a minimum, and its search for lower states, in the DFT code, 3 runs (69 atoms): 516 to 1,015 s each on 16 vCPUs (AMD EPYC, Intel Xeon 6975P-C).", "r²SCAN+rVV10 points that settle a saddle, and its search for lower states, in the DFT code (69 atoms): 773 s on 16 vCPUs (Intel Xeon).", "r²SCAN+rVV10 single point of a clean slab, with the search for lower states, in the DFT code (68 atoms): 408 s on 16 vCPUs (AMD EPYC).", "r²SCAN+rVV10 states of a free atom in the DFT code (1 atoms): 43 s on 8 vCPUs (AMD EPYC).", "PBEsol relaxation of a bulk metal in the DFT code (1 atoms): 7 s on 8 vCPUs (AMD EPYC).", "PBEsol relaxation of a clean slab, 2 runs (68 atoms): 26 to 278 s each on 16 vCPUs (AMD EPYC).", "PBEsol single point of a clean slab, with the search for lower states, in the DFT code (68 atoms): 257 s on 16 vCPUs (AMD EPYC).", "PBEsol states of a free atom in the DFT code (1 atoms): 14 s on 8 vCPUs (AMD EPYC).", "PBEsol points that settle a minimum, and its search for lower states, in the DFT code (69 atoms): 364 s on 16 vCPUs (Intel Xeon 6975P-C).", "RPBE relaxation of a bulk metal in the DFT code (1 atoms): 6 s on 8 vCPUs (AMD EPYC).", "RPBE relaxation of a clean slab, 2 runs (68 atoms): 30 to 302 s each on 16 vCPUs (AMD EPYC).", "RPBE single point of a clean slab, with the search for lower states, in the DFT code (68 atoms): 376 s on 16 vCPUs (AMD EPYC).", "RPBE states of a free atom in the DFT code (1 atoms): 16 s on 8 vCPUs (AMD EPYC).", "RPBE points that settle a minimum, and its search for lower states, in the DFT code, 2 runs (69 atoms): 502 to 882 s each on 16 vCPUs (Intel Xeon, Intel Xeon 6975P-C).", "RPBE single points that steer the search in the DFT code (69 atoms): 83 s on 16 vCPUs (Intel Xeon)."]}